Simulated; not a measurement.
{"formula": "Ag3Cd2PuO6", "space_group": "C2/m", "property": "electric field gradients and quadrupole couplings", "method": {"name": "r²SCAN+U (U = 1 eV on Pu)", "program": "dft", "known_error": "In our tests on 74 crystals, none a known magnet or with a U, 83 quadrupole couplings lay typically 10% from the measured ones, but small ones can be far off, and in four salts with nearly degenerate d orbitals Fe's Mössbauer splittings were mostly 1.6 to 3 times too large."}, "notes": ["The gradients are for atoms at rest. Vzz is the tensor's principal value of largest size. A coupling is the size of eQVzz/h, for the isotope's tabulated quadrupole moment Q (Stone, IAEA, INDC(NDS)-0833, 2021). A site's number counts its element's sites in the structure's order.", "Spin–orbit coupling is left out, which can move the gradients at and beside Pu. In our tests it moved some heavy elements' by next to nothing, and Bi's in Bi₂Se₃ by over half.", "The gradients are those of the magnetic state, whose order, uneven filling of the orbitals or slight distortion can give a site a gradient or an asymmetry that the structure's symmetry forbids. Where it makes a site's atoms differ, the largest is given. An NQR line leaves out the hyperfine field of that order, which would split it.", "The remaining notes are on the crystal's structure and ground state.", "r²SCAN+U can choose the wrong magnetic order, or give one to a crystal that really has none."], "caution": "The crystal's structure or ground state is in some doubt; see the notes after the results.", "structure": {"cell": {"a": 5.88, "b": 10.21, "c": 6.662, "beta": 107.37}, "sites": [["Ag", "2a", 0, 0, 0], ["Ag", "4g", 0, 0.3453, 0], ["Cd", "4h", 0, 0.1667, 0.5], ["Pu", "2d", 0, 0.5, 0.5], ["O", "4i", 0.1264, 0, 0.3235], ["O", "8j", 0.0971, 0.3428, 0.3238]], "relaxed_in": "r²SCAN+U (U = 1 eV on Pu)", "starting_structure": "a calculated one from the Alexandria database"}, "values": {"sites": {"Ag1": {"Vzz_1e21_V_per_m2": -19.5, "asymmetry": 0.07}, "Ag2": {"Vzz_1e21_V_per_m2": -19.5, "asymmetry": 0.03}, "Cd": {"Vzz_1e21_V_per_m2": 5.46, "asymmetry": 0.02}, "Pu": {"Vzz_1e21_V_per_m2": null}, "O1": {"Vzz_1e21_V_per_m2": 3.84, "asymmetry": 0.52, "Vzz_axis": "towards a neighbouring Ag", "isotope": "17O", "quadrupole_coupling_size_MHz": 2.38, "highest_NQR_line_MHz": 0.68}, "O2": {"Vzz_1e21_V_per_m2": 3.8, "asymmetry": 0.53, "Vzz_axis": "towards a neighbouring Ag", "isotope": "17O", "quadrupole_coupling_size_MHz": 2.35, "highest_NQR_line_MHz": 0.671}}}, "ground_state": {"method": "r²SCAN+U", "program": "dft", "energy_above_hull_meV_per_atom": 44, "magnetic_order": "antiferromagnetic"}, "notes_on_the_results": {"notes": ["In 10²¹ V/m², Vzz comes out as +34.7 (asymmetry 0.06) at Pu. That isn't given as a value, since the f shell may be partly filled, and this calculation can't be relied on for which of its orbitals are filled.", "By Löwdin's projections, O1's p orbital along the axis of Vzz holds 1.62 electrons, and the two across it 1.72 each on average; O2's p orbital along the axis of Vzz holds 1.62 electrons, and the two across it 1.72 each on average. These counts move charge from anions to cations, so they compare only between sites with like neighbours, and to about 0.03 electron. In our tests an imbalance of under 0.2 electron followed the gradient poorly.", "The remaining notes are on the crystal's structure and ground state.", "The ground state's moments on plutonium are the spins alone, without the orbital moments that spin–orbit coupling brings. The real moments on plutonium, and their order, may be quite different, or they may vanish.", "The electrons with a U may settle in several states, and this is the lowest that a search found in this cell.", "The ground state's band edges weren't searched for again with spin–orbit coupling, so its gap with that may be too wide."]}, "run_times": {"this_property": ["r²SCAN+U single point with electric field gradients (24 atoms, 120 k-points, spin-polarised): 77 s on 16 vCPUs (Intel Xeon).", "r²SCAN+U single point (24 atoms, 120 k-points, spin-polarised): 89 s on 16 vCPUs (Intel Xeon).", "Together these used 44 vCPU-minutes."]}}